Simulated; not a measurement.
{"formula": "Ga4SbAs3", "space_group": "P-43m", "property": "Mössbauer parameters", "of": {"nucleus": "121Sb"}, "method": {"name": "r²SCAN+rVV10", "program": "dft", "known_error": "In our tests its isomer shifts missed 16 measured ones by 0.5 mm/s on average, and its quadrupole couplings missed 83 measured ones of various elements, three of them Sb's, by 10% in the median."}, "notes": ["The parameters are for atoms at rest. Velocities are for the γ ray of 37.13 keV.", "The isomer shift is against InSb, from the density at the nucleus by a straight line that is fitted to the measured shifts of 16 sites. In our tests that line put InSb itself at +0.47 mm/s, and not at zero. How well it ranks similar crystals hasn't been tested.", "The values leave out spin–orbit coupling.", "The remaining notes are on the crystal's structure and ground state.", "The ground state's two gaps alone don't show whether spin–orbit coupling has inverted the bands.", "With spin–orbit coupling a gap in r²SCAN+rVV10 is usually too narrow, unless the bands are inverted, so it needn't be nearer the real one than the gap without."], "caution": "The crystal's structure or ground state is in some doubt; see the notes after the results.", "structure": {"cell": {"a": 5.764}, "sites": [["Ga", "4e", 0.2584, 0.2584, 0.2584], ["Sb", "1a", 0, 0, 0], ["As", "3c", 0, 0.5, 0.5]], "relaxed_in": "r²SCAN+rVV10", "starting_structure": "an ordered model of a disordered alloy, made by putting other elements into a structure from the Materials Project or the Crystallography Open Database and relaxing it with the learned potential PET-OMat"}, "values": {"sites": {"Sb": {"isomer_shift_mm_per_s": 1.13, "quadrupole_coupling_mm_per_s": 0}}}, "ground_state": {"method": "r²SCAN+rVV10", "program": "dft", "energy_above_hull_meV_per_atom": 29, "magnetic_order": "none"}, "notes_on_the_results": {"notes": ["By Löwdin's projections, Sb's valence shell holds 1.37 s and 3.42 p electrons. These counts move charge from anions to cations, so they compare only between sites with like neighbours, and to about 0.03 electron. In a few test crystals an s electron was worth about −19 mm/s of shift, and a p electron +1.", "The remaining notes are on the crystal's structure and ground state.", "In r²SCAN+rVV10, a gap as narrow as this crystal's is often half the real one, or less."]}, "run_times": {"this_property": ["r²SCAN+rVV10 single point with electric field gradients (8 atoms, 256 k-points): 10 s on 4 vCPUs (AMD EPYC).", "r²SCAN+rVV10 single point (8 atoms, 256 k-points): 15 s on 4 vCPUs (AMD EPYC).", "Together these used 1.7 vCPU-minutes."]}}